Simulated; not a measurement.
{"formula": "ScMgCu2Ga2", "space_group": "P-3m1", "property": "orbital make-up of the electronic states", "method": {"name": "r²SCAN, with Löwdin's projections of the states", "program": "our DFT code", "known_error": "In our tests on 61 crystals, our DFT code and VASP agreed within 0.05 eV on a centre and 1 point on a share nine times in ten, but another choice of orbitals often changes a share by 10 to 60% of itself, and typically moves a centre by 0.1 eV, or by 0.3 for an early metal's d and 0.7 for a metal's p."}, "notes": ["Our DFT code projects the states on free atoms' orbitals, made orthogonal by Löwdin's method, and our own script averages over energy, so counts and shares are approximate.", "A shell's centre is the mean energy of the middle 80% of its filled states, over all its element's atoms, and its marks are the means around their 10% and 90% points. Its count includes its share of the bonds, so a formally empty shell has one too.", "Energies are from the Fermi level, and states are counted down to −12 eV, or −17 for Sc 3d, Ga 4s and Ga 4p. A shell may have gaps between its marks, so its centre is a mean and needn't be a level. Weight in a distant band can pull a mark far out, and the centre too.", "Densities of states are of both spins, and are converged to about 5%, except beside narrow peaks and in dips. Those at the Fermi level are averaged over about 0.1 eV, so beside a steep edge they take in its tail.", "The rest of the states lies in shells that aren't named, such as most elements' outer s, or in no orbital, as between the atoms. Most metals' empty p shells aren't projected on, so their neighbours' counts and shares take in part of that weight.", "The d shell of Sc is wide enough to take in part of the neighbours' states, so its weight in the filled states and at the Fermi level can be too high."], "structure": {"cell": {"a": 4.25, "c": 6.131}, "sites": [["Sc", "1a", 0, 0, 0], ["Mg", "1b", 0, 0, 0.5], ["Cu", "2d", "1/3", "2/3", 0.2427], ["Ga", "2d", "1/3", "2/3", 0.7598]], "relaxed_in": "r²SCAN", "starting_structure": "a calculated one from the Alexandria database"}, "values": {"filled_shells": {"Sc 3d": {"electrons_per_atom": 2.0, "centre_eV": -2.0, "lower_mark_eV": -5.7, "upper_mark_eV": -0.2}, "Cu 3d": {"electrons_per_atom": 9.7, "centre_eV": -3.32, "lower_mark_eV": -4.0, "upper_mark_eV": -2.5}, "Ga 4s": {"electrons_per_atom": 1.4, "centre_eV": -6.6, "lower_mark_eV": -8.6, "upper_mark_eV": -2.2}, "Ga 4p": {"electrons_per_atom": 2.9, "centre_eV": -2.65, "lower_mark_eV": -5.6, "upper_mark_eV": -0.5}}, "states_at_the_fermi_level_per_eV_per_atom": 0.41, "mean_states_per_eV_per_atom_in_ranges_from_the_fermi_level": {"−1.5 to 0 eV": 0.46, "−0.3 to 0 eV": 0.43, "0 to 0.3 eV": 0.37, "0 to 1.5 eV": 0.32}, "shares_at_the_fermi_level_percent": {"Ga 4p": 41, "Sc 3d": 36, "Cu 3d": 11, "Ga 4s": 2, "the rest": 11}, "states_at_the_fermi_level_per_eV_per_atom_of_its_element": {"Sc 3d": 0.88, "Cu 3d": 0.13, "Ga 4s": 0.022, "Ga 4p": 0.5}}, "ground_state": {"method": "r²SCAN", "program": "our DFT code", "energy_above_hull_meV_per_atom": 51, "magnetic_order": "none"}, "notes_on_the_results": {"notes": ["Within 1.5 eV of the Fermi level the density of states, per eV and atom and averaged over about 0.1 eV, is highest (0.53) at −1.40 eV. Within 1.5 eV of the Fermi level it is lowest (0.21) at the upper end of that range."]}, "run_times": {"this_property": ["Our DFT code, r²SCAN single point with density of states (6 atoms, 600 k-points, 3,564-point k-mesh for the density of states): 12 s on 16 vCPUs (AMD EPYC)."]}}